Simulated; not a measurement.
{"formula": "Cd(CH4N2S)2(SCN)2·2H2O", "space_group": "P-1", "property": "point defect", "of": {"defect": "In on Cd's site"}, "method": {"name": "DD-RSH-CAM supercell at one k-point, with the atoms held where r²SCAN+rVV10 left them after a search in PBEsol, and corrected for its size", "program": "VASP 6.6.1, with our DFT code for the band gap and the permittivities, and pydefect 0.10.1 for the correction", "known_error": "Seventeen donors' levels were 0.19 eV from measured ones on average, but the six deeper than 0.1 eV were 0.4 off and the worst 1.7."}, "notes": ["Charges from +1 to −1 were calculated, in a supercell of 116 atoms whose images lie 10.3 Å apart. There, at one mean-value k-point, away from Γ, VASP relaxed eleven defect structures with PBEsol, and then, with r²SCAN+rVV10, the best at each charge that the defect held. A relaxation stops, often at its first step in the second functional, once it is predicted to gain under 4 meV more in the first or 8 meV in the second, and that gain is counted. One that runs out of steps may have up to 50 meV left. The size correction (after Kumagai and Oba) uses a static permittivity of 4.7 to 6.5 by axis.", "Only the nearest neighbours are listed, so longer bonds may be left out.", "In our tests on nine oxides of Zn, Cd or main-group metals, DD-RSH-CAM's gap was always wider than the measured one, by 0.7 eV on average. So this gap may be too wide, and levels may lie nearer one edge or both than is given.", "The remaining notes are on the crystal's structure and ground state.", "The gap in r²SCAN+rVV10 is typically 20 to 30% too narrow, by our tests."], "values": {"host_band_gap_eV": 6.47, "stable_charges": [1, -1], "further_charges_may_be_stable": true, "transition_levels": [{"charges": "+1/-1", "above_valence_band_eV": 3.94, "below_conduction_band_eV": 2.53}]}, "structure": {"cell": {"a": 5.76, "b": 7.15, "c": 8.66, "alpha": 75.14, "beta": 77.95, "gamma": 89.74}, "sites": [["Cd", "1a", 0, 0, 0], ["C", "2i", 0.0767, 0.2039, 0.5646], ["C", "2i", 0.4949, 0.2272, 0.0258], ["O", "2i", 0.3088, 0.5721, 0.6831], ["N", "2i", 0.1527, 0.8458, 0.4002], ["N", "2i", 0.1701, 0.3281, 0.4224], ["N", "2i", 0.3062, 0.1471, 0.0765], ["H", "2i", 0.0651, 0.3797, 0.3423], ["H", "2i", 0.2255, 0.9452, 0.2947], ["H", "2i", 0.2567, 0.7861, 0.4793], ["H", "2i", 0.2858, 0.593, 0.7922], ["H", "2i", 0.3061, 0.4312, 0.6999], ["H", "2i", 0.3475, 0.3639, 0.39], ["S", "2i", 0.2424, 0.6621, 0.0414], ["S", "2i", 0.2591, 0.1133, 0.6981]], "relaxed_in": "r²SCAN+rVV10", "starting_structure": "a measured one from the Crystallography Open Database"}, "ground_state": {"method": "r²SCAN+rVV10", "program": "our DFT code", "energy_above_hull_meV_per_atom": 88, "magnetic_order": "none"}, "notes_on_the_results": {"notes": ["VASP then ran DD-RSH-CAM on three of the defect's structures and on the perfect cell, with the atoms held. Those are the states that were stable in r²SCAN or might become so, and the hybrid hasn't tested any other charge. The valence-band top is the perfect cell's highest level, moved by r²SCAN's step from its k-point to the true top, and the gap of 6.5 eV is DD-RSH-CAM's by our DFT code. DD-RSH-CAM's share of exact exchange falls from 100% at short range to 32% at long range, which is the inverse of the crystal's electronic permittivity, and is half way between at 0.4 Å.", "As the Fermi level rises through the gap, the defect's charge goes from +1 to −1. (+1/−1) lies 3.94 eV above the valence-band top and 2.53 eV below the conduction-band bottom. It takes more than one electron at once, but there the charge 0 lies 0.04 eV higher, so near that a negative U isn't shown.", "Counting from the valence-band top, the study from r²SCAN+rVV10's energies, in HSE06's gap of 4.7 eV, has (+1/0) at 2.76 eV; (0/−1) at 2.91 eV. That puts (+1/0) 1.97 eV and (0/−1) 1.82 eV below HSE06's conduction-band bottom.", "At a charge of +1, it has 2 N at 2.24 Å and 4 S at 2.57 to 2.68 Å, where Cd had 2 N at 2.35 Å and 4 S at 2.65 to 2.77 Å. At a charge of −1, it has 2 N at 2.74 Å, 4 S at 3.06 Å and 2 H at 3.20 Å, where Cd had 2 N at 2.35 Å, 4 S at 2.65 to 2.77 Å and 2 H at 3.04 Å.", "The remaining notes are on the crystal's structure and ground state.", "Its volume ends 5% smaller than in the measured structure from which it began. The calculation leaves out thermal and zero-point expansion."]}, "run_times": {"this_property": ["Our DFT code, r²SCAN DFPT permittivity and Born charges with their ground state (29 atoms, 36 k-points, further k-points of its own for the field's response): 16 s on 16 vCPUs (AMD EPYC).", "Our DFT code, RPA@r²SCAN dielectric matrix at one q-point with its ground state (29 atoms, 2 k-points, 1,405 empty bands, 150 eV screening cutoff): 33 s on 16 vCPUs (Intel Xeon).", "Our DFT code, DD-RSH-CAM single point (29 atoms, 18 k-points): 73 s on 16 vCPUs (Intel Xeon).", "Our DFT code, DD-RSH-CAM's screened stand-in single point with band energies (29 atoms, 18 k-points, bands at 5 k-points): 3.0 min on 16 vCPUs (Intel Xeon).", "Our DFT code, r²SCAN single point, 2 runs (29 atoms): 7 s (36 k-points) and 13 s (128 k-points) on 16 vCPUs (AMD EPYC).", "Our DFT code, r²SCAN single point with band energies, 4 runs (29 atoms, 36 k-points): from 8 s (bands at 45 k-points) to 11 s (bands at 71 k-points) on 16 vCPUs (AMD EPYC), summing to 38 s.", "Our DFT code, HSE06 single point with band energies (29 atoms, 18 k-points, bands at 5 k-points): 1.9 min on 16 vCPUs (AMD EPYC).", "Our DFT code, r²SCAN single point with band energies (29 atoms, 60 k-points, bands at 4 k-points): 8 s on 16 vCPUs (AMD EPYC).", "Our DFT code, r²SCAN DFPT Γ-point phonons, permittivity and Born charges with their ground state (29 atoms, 36 k-points, further k-points of its own for the field's response): 68 s on 16 vCPUs (AMD EPYC).", "pydefect, finite-size charge corrections, 12 runs: 2 to 3 s each on 4 vCPUs (AMD EPYC), summing to 30 s.", "Its runs, timed or not, include those on the perfect crystal, and the semilocal search for the defect's structures."]}}